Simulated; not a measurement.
{"formula": "C2H10Cl2N2Pt", "space_group": "P4/mnc", "property": "effective masses", "method": {"name": "r²SCAN+rVV10 without spin–orbit coupling or phonons, as the bare bands' conductivity masses, averaged over each edge's carriers at 300 K", "program": "The DFT code and BoltzTraP2 26.3.1", "known_error": "We have no test on crystals of molecules, whose masses depend strongly on the functional, and whose real carriers often hop as small polarons."}, "notes": ["A carrier's mass is the harmonic mean over directions.", "The distance to the next band is the least at one k-point, among the states within 0.1 eV of the edge."], "caution": "Some of these results are doubtful; see the notes after them.", "values": {"electron_mass_mₑ": 2.3, "electron_masses_by_direction_mₑ": {"in the ab plane": 1.7, "along c": 7.0}, "electron_density_of_states_mass_mₑ": 2.3, "effective_density_of_conduction_states_at_300_K_per_cm3": 8.9e+19, "conduction_bottom_at": "Γ", "distance_to_the_next_conduction_band_eV": 0.07, "hole_mass_mₑ": 0.59, "hole_masses_by_direction_mₑ": {"in the ab plane": 21, "along c": 0.2}, "hole_density_of_states_mass_mₑ": 2.7, "effective_density_of_valence_states_at_300_K_per_cm3": 1.1e+20, "valence_top_at": "Γ", "distance_to_the_next_valence_band_eV": 0.0}, "structure": {"cell": {"a": 10.242, "c": 6.331}, "sites": [["N", "8h", 0.1059, 0.1722, 0], ["H", "8h", 0.1197, 0.3777, 0], ["H", "16i", 0.016, 0.6865, 0.1411], ["H", "16i", 0.165, 0.1673, 0.1298], ["Pt", "2a", 0, 0, 0], ["Pt", "2b", 0, 0, 0.5], ["C", "8h", 0.0437, 0.3027, 0], ["Cl", "8h", 0.2991, 0.6054, 0]], "relaxed_in": "r²SCAN+rVV10", "starting_structure": "a measured one from the Crystallography Open Database"}, "ground_state": {"method": "r²SCAN+rVV10", "program": "dft", "energy_above_hull_meV_per_atom": 146, "magnetic_order": "none"}, "notes_on_the_results": {"notes": ["The gap of these bands, 0.76 eV, is well under HSE06's with spin–orbit coupling, 1.88, so a light band's mass is probably too light.", "The remaining notes are on the crystal's structure and ground state.", "In our tests on crystals of molecules, so narrow a gap in r²SCAN+rVV10 was typically 25 to 40% narrower than HSE06's."]}, "run_times": {"this_property": ["r²SCAN+rVV10 single point with band energies, 6 runs (68 atoms, 45 k-points): from 7 s (bands at 18 k-points) to 46 s (bands at 320 k-points) on 16 vCPUs, summing to 3.2 min.", "BoltzTraP2, band interpolation and Boltzmann transport (68 atoms, 4 bands, 480 irreducible k-points): 5 s on 4 vCPUs (AMD EPYC).", "Together these used 51 vCPU-minutes."]}}